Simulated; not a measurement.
{"formula": "Ni2Si", "space_group": "Pnma", "property": "dilute substitutional solute", "of": {"solute": "Ru"}, "method": {"name": "r²SCAN supercell, relaxed in a fixed cell and corrected for its strain", "program": "dft", "known_error": "In pure non-magnetic metals, plain r²SCAN missed 22 measured heats of solution by 0.13 eV on average and up to 0.5, 32 changes of volume by 0.6 Å³ and up to 3.8, with transition metals' the worst, and 18 bindings with a vacancy by 0.07 eV and up to 0.2, and all three heats at saturation were 0.3 to 0.7 eV too high; no compound was checked."}, "notes": ["One atom of Ru took the place of one of Ni or Si in a supercell of 72 atoms that repeats every 9.3 Å, and the atoms were relaxed in the fixed cell. Each of three unlike sites was calculated.", "No site between the atoms was calculated. Each relaxation kept its starting symmetry, so a lower form with less would have been missed. Zero-point motion and the entropy of vibrations are left out.", "An element's sites are numbered in the order in which the structure lists them."], "values": {"replaces": "Ni", "site": ["Ni", "4c", 0.042, 0.25, 0.2058], "heat_of_solution_from_its_element_eV": -0.58, "chemical_potential_of_the_replaced_atom_for_that_heat_from_its_element_eV": -0.64, "heat_of_solution_at_saturation_eV": 0.11, "change_of_volume_Å3_per_solute_atom": 4.1}, "structure": {"cell": {"a": 4.935, "b": 3.698, "c": 7.006}, "sites": [["Ni", "4c", 0.042, 0.25, 0.2058], ["Ni", "4c", 0.1707, 0.25, 0.56], ["Si", "4c", 0.2102, 0.25, 0.8857]], "relaxed_in": "r²SCAN", "starting_structure": "a measured one from the Crystallography Open Database"}, "ground_state": {"method": "r²SCAN", "program": "dft", "energy_above_hull_meV_per_atom": 0, "magnetic_order": "none"}, "notes_on_the_results": {"notes": ["Its heat of solution on Ni1 is −0.58 eV, counted from hcp Ru (space group P6_3/mmc), so dissolving it gives off heat. That is for the growth of the host that favours the solute most, with a chemical potential, counted from the element at 0 K, of −0.64 eV for Ni, in equilibrium with solid NiSi from the Materials Project. It would be −0.44 eV on Ni2 and 1.73 eV on Si, in the growth that favours each. At saturation the heat on Ni1 is 0.11 eV, with chemical potentials, counted from the elements at 0 K, of −0.21 eV for Ru and −0.16 eV for Ni, in equilibrium with solid Ni₃RuSi₂ from Alexandria. The higher that is, the less dissolves.", "Relaxing moves the nearest atoms: 5 Si by 0.03 Å outwards on average; 8 Ni by 0.01 to 0.11 Å outwards. By the cell's stress and the host's bulk modulus, each atom of Ru would swell the crystal by 4.1 Å³, or 39% of a mean atom's volume. For the fixed cell's strain, 0.01 eV has been taken off its energy there. The Ru has next to no moment."]}, "run_times": {"this_property": ["Choice of a supercell: 2 s on 16 vCPUs (Intel Xeon).", "r²SCAN single point, 8 runs: from 42 s (12 atoms, 1,152 k-points) to 6.6 min (72 atoms, 192 k-points) on 16 vCPUs, summing to 22 min.", "r²SCAN single point (72 atoms, 192 k-points, spin-polarised): 7.6 min on 32 vCPUs (AMD EPYC).", "r²SCAN relaxation in a fixed cell, 7 runs (72 atoms, 24 k-points): from 73 s (5 steps) to 4.4 min (spin-polarised, 5 steps) on 16 vCPUs (AMD EPYC), summing to 15 min.", "Together these used 14 vCPU-hours.", "Its runs, timed or not, include those on the perfect crystal, but not any shared ones behind its elements' energies and its competing phases."]}}